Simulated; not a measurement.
{"formula": "TbAsO4", "space_group": "I4_1/amd", "property": "relaxed structure and formation energy", "method": {"name": "r²SCAN", "program": "our DFT code", "known_error": "On compounds of trivalent lanthanides with 4f in the core in our tests, it missed measured volumes by 1.5% and five formation enthalpies by 0.1 eV per atom on average. Its competing phases and elements may have used one too. Put on one zero, their energies agreed within 0.13 meV per atom in nine of ten, but about one magnetic run in fifty ended in another state."}, "notes": ["A learned potential took the relaxation's first steps, and DFT finished it. No distortion of lower symmetry was looked for, except any that an order of spins or orbitals brings, so the crystal may be unstable against one.", "The hull is built from a list of measured and predicted phases of these elements, in the same method. Most of those were relaxed by a learned potential and then loosely by DFT, which in a few left the potential's cell as it was.", "Tb is calculated as trivalent, with its 4f electrons held in the core, so their moment and levels are left out. Its PAW file is pslibrary's, regenerated with an added f projector that was set by agreement with VASP.", "Holding 4f in the core leaves false steps in formation energy from one lanthanide to the next. In our tests against measurement, and relative to La₂O₃, the sesquioxides in plain r²SCAN are bound too weakly by 0.4 eV for each Pr, 0.25 for Nd and 0.1 for Sm, and too strongly by up to 0.1 for Tb to Er and 0.2 for Tm. Gd's and Lu's, with 4f in the valence, are 0.15 and 0.2 too weak on that scale. The steps are smaller in alloys. The energy above the hull mostly cancels these steps. A frozen 4f shell overstates the lanthanides' contraction. In our r²SCAN tests against measured cells, insulators' volumes were typically 2% too large with Pr or Nd and 1 to 2% too small with Dy to Tm, against 0.5% too large with Y, La or Lu. Tb's filled 4f level can really lie above the anions' bands, and narrow the gap greatly. Tb₂O₃'s measured optical gap is 3.8 eV (quoted by Gillen et al., arXiv:1208.0503), while in our test HSE06 gave 5.1 with Tb's 4f shell frozen.", "The gap in r²SCAN is usually too narrow, unless a real 4f level lies inside it."], "values": {"formation_energy_eV_per_atom": -2.636, "energy_above_hull_meV_per_atom": 0, "band_gap_eV": 4.84, "gap_is_direct": true, "least_direct_gap_eV": 4.84, "density_g_per_cm3": 6.23, "volume_Å3_per_atom": 13.22, "magnetic_order_without_4f_moments": "none", "dimensions_of_bonding": 3, "is_polar": false, "nearest_neighbours_Å": {"As–O": 1.69, "Tb–O": 2.31}, "neighbours": {"Tb": "8 O (4 at 2.31 and 4 at 2.43 Å)", "As": "4 O at 1.69 Å [AsO₄ tetrahedron, angles 99 to 115°]", "O": "1 As at 1.69 Å and 2 Tb at 2.31 and 2.43 Å"}, "shortest_distances_of_other_pairs_Å": {"Tb–Tb": 3.88}, "lowest_mixture_of_other_formulas": [{"formula": "Tb3AsO7", "space_group": "Cmcm", "share_of_atoms": 0.611, "formation_energy_eV_per_atom": -3.158, "structure_is_by_analogy": true}, {"formula": "As2O5", "space_group": "P2_12_12_1", "share_of_atoms": 0.389, "formation_energy_eV_per_atom": -1.209, "structure_is_from": "the Materials Project"}], "energy_above_that_mixture_meV_per_atom": -236}, "measured": ["Measured at an unlisted temperature: a = 7.105 Å and c = 6.336 Å (Long and Stager, Canadian Journal of Physics 55, 1633, 1977; COD 1530309). The relaxed volume is 0.8% smaller. In the measured cell, the relaxed fractional coordinates put every atom within 0.01 Å of its measured place.", "The measured highest Raman-active phonon that isn't an LO mode is 888 cm⁻¹, the highest Raman-active mode, at room temperature, by Raman scattering, on a single crystal (Barros de Oliveira, thesis, 2012).", "Measured: volume 13.33 Å³/atom (diffraction).", "Measured: volume 13.24 Å³/atom (diffraction)."], "structure": {"origin_choice": 2, "cell": {"a": 7.093, "c": 6.308}, "sites": [["Tb", "4a", 0, 0.75, 0.125], ["As", "4b", 0, 0.25, 0.375], ["O", "16h", 0, 0.069, 0.2015]], "relaxed_in": "r²SCAN", "before_relaxation": {"source": "a measured one from the Crystallography Open Database", "space_group": "I4_1/amd", "origin_choice": 2, "cell": {"a": 7.105, "c": 6.336}, "sites": [["Tb", "4a", 0, 0.75, 0.125], ["As", "4b", 0, 0.25, 0.375], ["O", "16h", 0, 0.069, 0.202]]}}, "notes_on_the_results": {"notes": ["Through its 8 O, Tb shares edges with 4 Tb and 2 As, and corners with 4 As. Through its 4 O, As shares edges with 2 Tb, and corners with 4 Tb.", "The formation energy is relative to hcp Tb (taken without spin, though weak 5d moments would lower that metal by about 20 meV per atom in r²SCAN with 4f frozen), black As (not its usual form) and O₂ molecules.", "Learned potentials relaxed some other structures of this formula and put them higher, and DFT didn't calculate them, so one may still be lower. The nearest are in space groups I4_1/a and P2_1/c, and are estimated to lie about 15 and 55 meV per atom higher.", "The relaxed crystal is itself among the listed phases, one from the Materials Project, and the Materials Project or the COD lists a sample in its space group.", "No moments survive from a start with parallel spins.", "The band gap is direct, at Γ."]}, "run_times": {"relaxation_and_ground_state": ["Our DFT code, r²SCAN single point, 2 runs (12 atoms): 7 s (4×4×4 k-mesh, spin-polarised) and 9 s (256 k-points) on 4 vCPUs (AMD EPYC).", "Our DFT code, r²SCAN relaxation (12 atoms, 4×4×4 k-mesh, 7 steps): 11 s on 4 vCPUs (AMD EPYC).", "Our DFT code, r²SCAN single point with band energies, 3 runs (12 atoms, 4×4×4 k-mesh): from 7 s (bands at 9 k-points) to 15 s (bands at 60 k-points) on 4 vCPUs (AMD EPYC), summing to 29 s.", "Together these used 3.7 vCPU-minutes."]}}